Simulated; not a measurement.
{"formula": "SrSnVO5", "space_group": "C2/c", "property": "orbital make-up of the electronic states", "method": {"name": "r²SCAN+U (U = 1 eV on V), with Löwdin's projections of the states", "program": "our DFT code", "known_error": "In our tests on eleven compounds of Cr to Ni, VASP's U, which acts on other orbitals than our DFT code's, gave the d states 1 to 9 points more of the valence edge, in one made the lowest empty state another band's, and moved the d states' centre up by up to 0.4 eV and the anion's p down by up to 0.6 in the five where those were compared, while another choice of orbitals often changes a share by 10 to 60% of itself."}, "notes": ["Our DFT code projects the states on free atoms' orbitals, made orthogonal by Löwdin's method, and our own script averages over energy, so counts and shares are approximate.", "A shell's centre is the mean energy of the middle 80% of its filled states, over all its element's atoms, and its marks are the means around their 10% and 90% points. Its count includes its share of the bonds, so a formally empty shell has one too.", "What a shell has below the lowest energy that is counted, as in the 2s bands of N, O and F, is left out, so its count can be short.", "Energies are from the valence-band top, and states are counted down to −12 eV, or −17 for Sn 5s. A shell may have gaps between its marks, so its centre is a mean and needn't be a level. Weight in a distant band can pull a mark far out, and the centre too.", "The U lowers the filled states of the shell that it acts on and raises the empty ones, so these figures depend on its size.", "The shares of the highest filled and the lowest empty state are means over any states that are degenerate with them. Those within 0.3 eV can differ, since a flatter band nearby can outweigh that state.", "The rest of the states lies in shells that aren't named, such as most elements' outer s, or in no orbital, as between the atoms. Most metals' empty p shells aren't projected on, so their neighbours' counts and shares take in part of that weight.", "The empty d shell of Sr is projected on for the shares, and not for the counts.", "The d shell of Sr is wide enough to take in part of the neighbours' states, so its weight in the filled states can be too high.", "These states are calculated without spin–orbit coupling, which would split Sn 5p.", "The remaining notes are on the crystal's structure and ground state.", "r²SCAN+U can choose the wrong magnetic order, or give one to a crystal that really has none.", "A U can give moments to a compound with one d electron that really has none, as it does the metal SrVO₃, and VO₂, whose ions really pair."], "caution": "The crystal's structure or ground state is in some doubt; see the notes after the results.", "values": {"filled_shells": {"Sn 5s": {"electrons_per_atom": 0.6, "centre_eV": -8.35, "lower_mark_eV": -9.0, "upper_mark_eV": -5.7}, "Sn 5p": {"electrons_per_atom": 0.9, "centre_eV": -5.88, "lower_mark_eV": -6.7, "upper_mark_eV": -4.1}, "V 3d": {"electrons_per_atom": 3.0, "centre_eV": -4.09, "lower_mark_eV": -6.2, "upper_mark_eV": -0.1}, "O 2p": {"electrons_per_atom": 5.0, "centre_eV": -4.19, "lower_mark_eV": -6.4, "upper_mark_eV": -2.8}}, "shares_within_0.3_eV_of_the_valence_band_top_percent": {"V 3d": 65, "O 2p": 28, "Sn 5s": 2, "Sn 5p": 1, "Sr 4d": 1, "the rest": 3}, "shares_within_0.3_eV_of_the_conduction_band_bottom_percent": {"V 3d": 71, "O 2p": 22, "Sr 4d": 1, "Sn 5p": 1, "Sn 5s": 1, "the rest": 3}, "shares_of_the_highest_filled_state_percent": {"V 3d": 64, "O 2p": 31, "Sn 5p": 1, "Sr 4d": 1, "the rest": 3}, "shares_of_the_lowest_empty_state_percent": {"V 3d": 71, "O 2p": 19, "Sn 5p": 2, "Sr 4d": 2, "Sn 5s": 2, "the rest": 5}}, "structure": {"cell": {"a": 6.817, "b": 9.485, "c": 7.347, "beta": 111.8}, "sites": [["Sr", "4e", 0, 0.332, 0.25], ["Sn", "4a", 0, 0, 0], ["V", "4e", 0, 0.6808, 0.25], ["O", "4e", 0, 0.0769, 0.25], ["O", "8f", 0.1003, 0.2029, 0.6107], ["O", "8f", 0.1787, 0.4372, 0.9215]], "relaxed_in": "r²SCAN+U (U = 1 eV on V)", "starting_structure": "a calculated one from the Alexandria database"}, "ground_state": {"method": "r²SCAN+U", "program": "our DFT code", "energy_above_hull_meV_per_atom": 54, "magnetic_order": "antiferromagnetic"}, "notes_on_the_results": {"notes": ["The remaining notes are on the crystal's structure and ground state.", "The electrons with a U may settle in several states, and this is the lowest that a search found in this cell."]}, "run_times": {"this_property": ["Our DFT code, r²SCAN+U single point with density of states, 2 runs (16 atoms, 100 k-points, 968-point k-mesh for the density of states, spin-polarised): 2.0 to 2.4 min each on 16 vCPUs (AMD EPYC).", "Of these, the runs added for the analysis of the shells (methods run: r²SCAN+U) used 32 vCPU-minutes.", "Of these, the runs added for the analysis of the band edges (methods run: r²SCAN+U) used 38 vCPU-minutes.", "A calculation may also rest on runs that weren't added for it."]}}